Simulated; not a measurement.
{"material": "amorphous SiO₂/largely crystalline HfO₂ with an oxide layer of 75% Tc and 25% Nb", "family": "dipole layers between amorphous silica and largely crystalline hafnia", "design": {"dopant": "Nb", "codopant": "Tc", "share": 75}, "added_cations_1e14_per_cm2": {"Nb": 1.81, "Tc": 5.44}, "method": "Learned potentials made this structure. NEP89 quenched the two films, and PET-MAD relaxed them, and then, with every mass set to 25 u, melted the middle of the stack at 5000 K, held it at 3200 K for 4.5 ps, cooled it to 1400 K in 9 ps and then to 100 K, and relaxed it. r²SCAN at 500 eV (PAW, Γ point, dipole correction) then relaxed it for up to 12 steps, towards 0.12 eV/Å. Atoms tagged 0 stayed where the potentials put them, and those tagged 2 moved as one body. The undoped stacks' and crystalline oxides' values were calculated beforehand in the DFT code, with the same PAW files. A threshold shift is the vacuum step of a blank, which is the same stack with a layer of HfO₂, less this stack's. In trials with Tc alone, no chain of bonds joined the silica to the hafnia in 8 of 11 cells. The shift of such a cell is that of two separate faces with the oxide between them, and not of a bonded gate stack.", "check_against_measurements": "This method missed its check: for six elements, differences between mean shifts were 0.32 V off, where 0.25 was allowed and predicting no change gives 0.44. That supports a large change's direction, and not its size. The other quantities are unchecked. No measured shift was compared for Nb. No measured shift was compared for Tc.", "limits": "There is no silicon channel, gate metal or fixed charge, and the layer was put at the interface by hand. The potentials have no explicit long-range electrostatics. PET-MAD's energies favour large dipoles more than r²SCAN's do, so it probably exaggerates differences between layers. The slab's free faces can set its gap. The melt's height is fixed by an assumed volume for each oxide, which the added thickness mostly repeats.", "note": "This is one small glass. Its step scatters from glass to glass by 0.6 to 1.2 V, depending on the layer, so only the mean of many is a prediction. A state's shares are as the DFT code divides it among the atoms, and another division would give other shares.", "zero_of_the_shifts": "The blank only adds HfO₂ to HfO₂, which should shift nothing, yet its vacuum step lies 0.26 ± 0.05 V from that of the stack with no layer, for an unknown cause. So the zero of these shifts is unsure by about that much, and those from the blank were mostly more negative than the measured ones.", "r2SCAN": {"vacuum_step_hafnia_less_silica_eV": -1.078, "slab_gap_eV": 0.85, "highest_filled_state_shares": {"Si": 0.0, "O": 0.95, "Hf": 0.04, "Tc": 0.0, "Nb": 0.0}, "lowest_empty_state_shares": {"Si": 0.0, "O": 0.51, "Hf": 0.04, "Tc": 0.45, "Nb": 0.0}, "threshold_shift_V": -0.34, "largest_force_left_eV_per_angstrom": 0.872, "dopants": {"Nb": {"effective_coordination_number": 3.58, "oxygen_bond_angstrom": 1.852, "share_of_its_oxygens_on_Si": 0.12, "share_of_its_oxygens_on_Hf": 0.75}, "Tc": {"effective_coordination_number": 3.95, "oxygen_bond_angstrom": 1.734, "share_of_its_oxygens_on_Si": 0.04, "share_of_its_oxygens_on_Hf": 0.52}}, "Si_O_Si_bridges": 47, "oxygens_on_one_Si": 2, "O_O_bonds": 0}, "structure_from_the_learned_potentials": {"cell_angstrom": [10.5, 10.5, 32.0], "elements": "Si O O Si Si Si Si O O Si Si O Si O O O O O O Si O O Si O O O O Si O Si O Si O O O O O O Si O O O Si O Si O Si Si O Si O Si Si O O Si O O O O O O O Si O Si O O O O O O O O O Hf Hf Hf O O O Hf O Hf O Hf O Hf Hf Hf O O O Hf O O Hf Hf O O Hf Hf O O O Hf O O Hf O O Hf O O O O O Hf Hf O O Hf O O Hf O O Hf Hf O O O O O O O O O O O Hf O O O O O O O O Tc Tc O O O O O Nb O Tc Tc O O Tc O O Tc O O O Nb O O O O O O O O", "tags": "0001100000110101011101100110010111110111010011111000110111100100101010101212122222122221221121121121212111221112112121221122122221112112112111221111111111111111111111111111111111", "positions_angstrom": [[0.76, 0.581, 6.042], [4.452, 4.374, 8.208], [8.65, 3.185, 6.931], [3.709, 3.161, 13.461], [10.138, 5.269, 10.373], [4.683, 7.5, 6.742], [5.706, 1.906, 6.135], [0.191, 9.733, 6.749], [2.17, 0.05, 5.39], [8.631, 1.666, 6.342], [6.312, 6.822, 10.699], [4.739, 7.044, 10.469], [9.533, 9.768, 7.892], [0.023, 4.915, 13.6], [4.379, 6.017, 6.129], [0.855, 4.51, 11.162], [1.183, 1.844, 6.968], [1.471, 1.168, 10.782], [8.984, 5.418, 11.498], [7.877, 1.255, 11.387], [5.341, 3.475, 5.87], [5.445, 9.939, 9.537], [6.641, 4.049, 12.402], [3.704, 10.429, 7.645], [3.813, 7.754, 8.098], [4.507, 0.957, 17.054], [0.089, 6.837, 10.107], [9.352, 4.511, 7.535], [2.787, 3.875, 6.232], [1.332, 5.129, 12.614], [4.206, 8.718, 5.751], [9.036, 5.353, 13.117], [10.283, 10.115, 9.31], [8.811, 6.896, 13.635], [7.788, 4.418, 13.524], [6.725, 0.268, 12.108], [7.197, 1.58, 5.592], [6.827, 8.315, 11.184], [3.233, 4.299, 9.319], [6.387, 5.443, 11.56], [8.646, 0.603, 7.585], [3.393, 3.551, 10.729], [1.56, 3.396, 7.179], [2.054, 3.38, 8.724], [3.439, 7.246, 9.567], [2.618, 4.381, 13.21], [1.045, 7.765, 11.101], [2.906, 1.958, 10.954], [2.372, 8.219, 10.273], [7.62, 7.162, 7.89], [9.89, 1.242, 5.349], [4.726, 0.668, 8.675], [6.587, 9.861, 10.705], [3.295, 1.875, 12.522], [8.622, 8.436, 7.887], [0.172, 0.152, 10.806], [7.143, 6.622, 9.328], [3.896, 1.338, 9.852], [5.24, 3.625, 13.088], [9.582, 4.357, 9.131], [0.354, 4.46, 6.9], [0.424, 9.204, 11.584], [4.675, 0.869, 5.415], [4.265, 4.461, 6.584], [7.691, 0.377, 9.993], [3.661, 10.243, 6.02], [2.708, 5.806, 9.48], [8.454, 5.859, 7.306], [1.455, 6.759, 12.345], [5.608, 1.663, 7.752], [7.335, 2.794, 11.551], [6.298, 7.531, 7.003], [7.15, 2.072, 18.325], [6.561, 1.666, 26.649], [2.265, 0.516, 18.059], [5.123, 1.665, 25.123], [5.884, 7.72, 19.214], [10.378, 5.16, 25.119], [6.235, 10.414, 24.836], [9.006, 5.159, 26.587], [3.709, 6.92, 24.643], [10.373, 1.664, 25.12], [1.538, 10.468, 20.534], [5.12, 8.666, 25.128], [3.707, 10.418, 24.64], [7.708, 10.413, 26.221], [8.967, 3.405, 24.635], [0.859, 6.794, 22.4], [7.711, 6.913, 26.221], [7.712, 3.41, 26.219], [5.827, 4.026, 20.316], [9.029, 7.158, 16.542], [3.75, 8.67, 26.601], [0.942, 4.034, 18.93], [2.522, 5.65, 22.331], [8.961, 6.915, 24.636], [1.987, 10.29, 22.509], [5.738, 10.33, 22.14], [1.309, 8.665, 26.648], [7.886, 9.95, 22.637], [2.458, 6.915, 26.225], [7.47, 0.203, 19.429], [6.244, 3.413, 24.828], [2.395, 8.211, 22.519], [10.317, 8.768, 22.803], [5.761, 3.537, 22.334], [0.995, 3.412, 24.828], [6.567, 5.161, 26.648], [0.455, 0.017, 18.791], [5.487, 6.958, 17.395], [2.696, 4.884, 19.723], [2.46, 3.412, 26.222], [0.194, 5.607, 18.174], [10.491, 7.022, 20.669], [0.987, 6.914, 24.835], [3.778, 3.453, 21.621], [0.985, 10.416, 24.834], [4.122, 6.94, 22.402], [2.456, 10.416, 26.225], [9.002, 8.665, 26.591], [6.811, 9.12, 20.623], [1.978, 3.608, 22.646], [3.751, 1.665, 26.597], [3.716, 3.411, 24.639], [3.656, 0.229, 19.619], [6.236, 6.916, 24.837], [1.314, 5.162, 26.648], [10.372, 8.665, 25.121], [5.127, 5.162, 25.124], [0.165, 2.128, 18.523], [1.174, 1.301, 15.662], [5.2, 8.589, 22.992], [8.958, 10.415, 24.634], [5.223, 5.299, 23.044], [5.575, 1.645, 22.997], [6.562, 8.664, 26.651], [4.363, 9.075, 19.051], [7.781, 3.656, 22.086], [1.309, 1.668, 26.649], [3.78, 10.375, 21.64], [9.769, 7.22, 18.777], [2.043, 3.454, 17.36], [3.755, 5.164, 26.593], [9.001, 1.66, 26.594], [5.683, 0.797, 20.258], [0.276, 8.747, 18.053], [0.189, 4.991, 23.024], [7.824, 7.21, 19.036], [4.682, 4.524, 18.059], [8.749, 8.744, 21.751], [4.211, 3.964, 19.57], [3.614, 2.628, 14.984], [9.077, 3.817, 19.173], [10.405, 8.862, 14.903], [6.466, 4.525, 16.107], [4.892, 6.728, 20.59], [2.563, 1.904, 16.461], [3.952, 5.49, 15.458], [8.834, 2.508, 18.016], [5.517, 5.908, 15.926], [8.952, 3.1, 16.478], [5.027, 9.407, 15.334], [5.787, 10.494, 16.345], [0.688, 3.431, 20.979], [9.03, 0.552, 18.033], [8.982, 8.017, 15.067], [7.741, 9.15, 15.142], [6.214, 6.805, 14.666], [6.706, 1.068, 15.456], [9.358, 2.798, 21.643], [9.493, 1.021, 11.602], [6.631, 9.721, 17.765], [8.638, 1.472, 20.568], [3.748, 2.342, 19.217], [2.137, 1.671, 22.974], [9.269, 9.446, 20.148], [8.077, 7.25, 22.004], [10.043, 1.76, 22.935]]}, "structure_after_r2SCAN": {"cell_angstrom": [10.5, 10.5, 32.0], "elements": "Si O O Si Si Si Si O O Si Si O Si O O O O O O Si O O Si O O O O Si O Si O Si O O O O O O Si O O O Si O Si O Si Si O Si O Si Si O O Si O O O O O O O Si O Si O O O O O O O O O Hf Hf Hf O O O Hf O Hf O Hf O Hf Hf Hf O O O Hf O O Hf Hf O O Hf Hf O O O Hf O O Hf O O Hf O O O O O Hf Hf O O Hf O O Hf O O Hf Hf O O O O O O O O O O O Hf O O O O O O O O Tc Tc O O O O O Nb O Tc Tc O O Tc O O Tc O O O Nb O O O O O O O O", "tags": "0001100000110101011101100110010111110111010011111000110111100100101010101212122222122221221121121121212111221112112121221122122221112112112111221111111111111111111111111111111111", "positions_angstrom": [[0.76, 0.581, 6.042], [4.452, 4.374, 8.208], [8.65, 3.185, 6.931], [3.752, 3.302, 13.372], [10.141, 5.29, 10.355], [4.683, 7.5, 6.742], [5.706, 1.906, 6.135], [0.191, 9.733, 6.749], [2.17, 0.05, 5.39], [8.631, 1.666, 6.342], [6.328, 6.902, 10.7], [4.753, 7.13, 10.491], [9.533, 9.768, 7.892], [0.07, 4.909, 13.579], [4.379, 6.017, 6.129], [0.87, 4.54, 11.129], [1.183, 1.844, 6.968], [1.487, 1.171, 10.799], [9.021, 5.458, 11.514], [7.899, 1.319, 11.368], [5.341, 3.475, 5.87], [5.474, 9.951, 9.518], [6.705, 4.126, 12.372], [3.704, 10.429, 7.645], [3.813, 7.754, 8.098], [4.421, 1.486, 16.955], [0.083, 6.855, 10.056], [9.352, 4.511, 7.535], [2.787, 3.875, 6.232], [1.343, 5.186, 12.568], [4.206, 8.718, 5.751], [9.088, 5.404, 13.136], [10.284, 10.138, 9.302], [8.938, 6.94, 13.678], [7.8, 4.516, 13.542], [6.716, 0.36, 12.073], [7.197, 1.58, 5.592], [6.876, 8.387, 11.16], [3.235, 4.304, 9.314], [6.423, 5.533, 11.569], [8.646, 0.603, 7.585], [3.421, 3.543, 10.709], [1.56, 3.396, 7.179], [2.054, 3.38, 8.724], [3.451, 7.268, 9.576], [2.695, 4.534, 13.108], [1.023, 7.797, 11.055], [2.92, 1.961, 10.965], [2.361, 8.242, 10.245], [7.62, 7.162, 7.89], [9.89, 1.242, 5.349], [4.726, 0.668, 8.675], [6.611, 9.93, 10.687], [3.292, 1.953, 12.546], [8.622, 8.436, 7.887], [0.173, 0.175, 10.798], [7.14, 6.645, 9.33], [3.908, 1.312, 9.878], [5.295, 3.666, 12.995], [9.582, 4.357, 9.131], [0.354, 4.46, 6.9], [0.397, 9.22, 11.561], [4.675, 0.869, 5.415], [4.265, 4.461, 6.584], [7.701, 0.455, 9.97], [3.661, 10.243, 6.02], [2.744, 5.815, 9.512], [8.454, 5.859, 7.306], [1.416, 6.81, 12.309], [5.608, 1.663, 7.752], [7.421, 2.878, 11.534], [6.298, 7.531, 7.003], [7.047, 2.746, 18.092], [6.414, 2.445, 26.462], [2.147, 1.217, 17.955], [4.976, 2.444, 24.937], [5.74, 8.438, 19.084], [10.231, 5.939, 24.932], [6.088, 11.193, 24.65], [8.858, 5.938, 26.401], [3.562, 7.699, 24.457], [10.226, 2.443, 24.934], [1.424, 11.22, 20.438], [4.973, 9.445, 24.942], [3.56, 11.197, 24.454], [7.561, 11.192, 26.034], [8.82, 4.184, 24.449], [0.734, 7.573, 22.245], [7.564, 7.691, 26.035], [7.564, 4.188, 26.032], [5.741, 4.697, 20.134], [8.859, 8.009, 16.453], [3.602, 9.449, 26.414], [0.86, 4.784, 18.716], [2.394, 6.429, 22.149], [8.814, 7.694, 24.45], [1.93, 11.088, 22.401], [5.649, 11.091, 21.994], [1.162, 9.444, 26.462], [7.822, 10.694, 22.43], [2.311, 7.694, 26.039], [7.362, 0.908, 19.261], [6.097, 4.192, 24.641], [2.269, 8.989, 22.342], [10.155, 9.477, 22.685], [5.655, 4.312, 22.155], [0.847, 4.191, 24.642], [6.419, 5.94, 26.462], [0.341, 0.734, 18.697], [5.265, 7.796, 17.201], [2.559, 5.589, 19.54], [2.313, 4.191, 26.036], [0.095, 6.399, 18.079], [10.196, 7.871, 20.592], [0.84, 7.693, 24.648], [3.67, 4.23, 21.415], [0.838, 11.194, 24.648], [3.992, 7.702, 22.226], [2.309, 11.195, 26.038], [8.854, 9.443, 26.405], [6.671, 9.842, 20.468], [1.839, 4.401, 22.455], [3.604, 2.444, 26.411], [3.569, 4.19, 24.453], [3.566, 0.997, 19.496], [6.089, 7.694, 24.651], [1.167, 5.941, 26.462], [10.225, 9.444, 24.934], [4.98, 5.941, 24.938], [0.071, 2.842, 18.432], [1.071, 1.943, 15.523], [5.082, 9.354, 22.812], [8.81, 11.194, 24.448], [5.093, 6.07, 22.862], [5.462, 2.425, 22.819], [6.414, 9.443, 26.465], [4.259, 9.835, 18.963], [7.68, 4.422, 21.912], [1.162, 2.447, 26.463], [3.699, 11.184, 21.518], [9.592, 7.98, 18.6], [1.9, 4.171, 17.126], [3.608, 5.942, 26.407], [8.854, 2.438, 26.407], [5.6, 1.544, 20.105], [0.209, 9.472, 17.957], [0.058, 5.771, 22.834], [7.65, 7.89, 18.918], [4.592, 5.352, 17.935], [8.632, 9.427, 21.583], [4.11, 4.709, 19.401], [3.663, 2.946, 14.94], [8.964, 4.559, 19.059], [10.822, 8.72, 14.722], [6.91, 5.542, 16.482], [4.724, 7.41, 20.411], [2.426, 2.53, 16.375], [4.493, 5.941, 15.117], [8.739, 3.216, 17.928], [5.806, 6.688, 15.884], [8.969, 3.8, 16.397], [5.119, 9.984, 15.14], [5.724, 11.098, 16.219], [0.585, 4.206, 20.792], [8.935, 1.254, 17.879], [9.179, 8.377, 14.801], [8.362, 9.766, 14.339], [6.622, 7.621, 14.721], [6.73, 1.628, 15.377], [9.238, 3.584, 21.405], [9.505, 1.05, 11.594], [6.598, 10.329, 17.608], [8.522, 2.222, 20.345], [3.676, 3.088, 18.971], [2.03, 2.479, 22.814], [9.104, 10.17, 19.964], [7.842, 8.011, 21.908], [9.911, 2.573, 22.725]]}, "run_times": ["melt and quench of 2 cells with the learned potential PET-MAD, 64 runs (178 atoms): 2,289 to 5,426 s each on 4 vCPUs (AMD EPYC, Intel Xeon).", "r²SCAN relaxation, 127 runs (178 atoms): 216 to 880 s each on 16 vCPUs (AMD EPYC, Intel Xeon).", "HSE06 single point, 4 runs (178 atoms): 954 to 1,669 s each on 16 vCPUs (AMD EPYC, Intel Xeon)."]}